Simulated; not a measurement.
{"formula": "Sb2Te3", "space_group": "C2/m", "property": "Raman spectrum", "method": {"name": "harmonic modes at Γ, from force constants by displacements in r²SCAN+rVV10, and Born charges and Raman tensors by perturbation theory in r²SCAN, with Placzek's formula for a powder's areas at 532 nm and 300 K, off resonance", "program": "The DFT code, with our own scripts for the modes, their symmetries and their areas", "known_error": "In our tests on 40 insulators, half of 110 measured Raman lines were met within 1.4%, and nine in ten within 7%."}, "notes": ["Strongest means of largest area. Widths aren't calculated, and a narrow line may stand taller.", "Only a few kinds of bond are examined in naming a mode's motion, so it may also stretch others.", "The values leave out spin–orbit coupling.", "The remaining notes are on the crystal's structure and ground state.", "Without spin–orbit coupling, a narrow gap in r²SCAN+rVV10 of a compound of Sb, Te, Hg or Tl can be too wide as well as too narrow.", "With spin–orbit coupling a gap in r²SCAN+rVV10 is usually too narrow, so it needn't be nearer the real one than the gap without."], "caution": "Some of these results are doubtful; see the notes after them.", "structure": {"cell": {"a": 15.457, "b": 4.247, "c": 10.175, "beta": 95.4}, "sites": [["Sb", "4i", 0.0185, 0, 0.2855], ["Sb", "4i", 0.2352, 0, 0.6837], ["Te", "4i", 0.1698, 0, 0.1454], ["Te", "4i", 0.3638, 0, 0.5035], ["Te", "4i", 0.427, 0, 0.1381]], "relaxed_in": "r²SCAN+rVV10", "starting_structure": "a calculated one from the Materials Project"}, "values": {"lines_allowed_by_symmetry": 15, "strongest_line_cm-1": null, "strongest_line_percent_of_area": null, "strongest_line_efficiency_1e-9_per_cm_per_sr": null, "total_efficiency_1e-9_per_cm_per_sr": null, "lines": [{"frequency_cm-1": 30, "symmetry": "Bg", "area_percent_of_strongest": null, "kinetic_energy_and_motion": "Sb 74%, Te 26%"}, {"frequency_cm-1": 34, "symmetry": "Ag", "area_percent_of_strongest": null, "kinetic_energy_and_motion": "Te 52%, Sb 48%"}, {"frequency_cm-1": 40, "symmetry": "Bg", "area_percent_of_strongest": null, "kinetic_energy_and_motion": "Sb 61%, Te 39%"}, {"frequency_cm-1": 42, "symmetry": "Ag", "area_percent_of_strongest": null, "kinetic_energy_and_motion": "Te 51%, Sb 49%"}, {"frequency_cm-1": 62, "symmetry": "Ag", "area_percent_of_strongest": null, "kinetic_energy_and_motion": "Te 55%, Sb 45%"}, {"frequency_cm-1": 74, "symmetry": "Ag", "area_percent_of_strongest": null, "kinetic_energy_and_motion": "Te 60%, Sb 40%"}, {"frequency_cm-1": 79, "symmetry": "Ag", "area_percent_of_strongest": null, "kinetic_energy_and_motion": "Te 90%"}, {"frequency_cm-1": 88, "symmetry": "Bg", "area_percent_of_strongest": null, "kinetic_energy_and_motion": "Te 90%; stretches Sb–Te"}, {"frequency_cm-1": 91, "symmetry": "Ag", "area_percent_of_strongest": null, "kinetic_energy_and_motion": "Te 87%; stretches Sb–Te"}, {"frequency_cm-1": 100, "symmetry": "Bg", "area_percent_of_strongest": null, "kinetic_energy_and_motion": "Te 90%"}, {"frequency_cm-1": 120, "symmetry": "Bg", "area_percent_of_strongest": null, "kinetic_energy_and_motion": "Te 55%, Sb 45%; stretches Sb–Te"}, {"frequency_cm-1": 129, "symmetry": "Ag", "area_percent_of_strongest": null, "kinetic_energy_and_motion": "Te 60%, Sb 40%; stretches Sb–Te"}, {"frequency_cm-1": 151, "symmetry": "Ag", "area_percent_of_strongest": null, "kinetic_energy_and_motion": "Te 55%, Sb 45%; stretches Sb–Te"}, {"frequency_cm-1": 161, "symmetry": "Ag", "area_percent_of_strongest": null, "kinetic_energy_and_motion": "Sb 54%, Te 46%; stretches Sb–Te"}, {"frequency_cm-1": 172, "symmetry": "Ag", "area_percent_of_strongest": null, "kinetic_energy_and_motion": "Sb 57%, Te 43%; stretches Sb–Te"}], "optical_modes_by_where_symmetry_allows_them": {"Raman": "10Ag + 5Bg", "infrared": "4Au + 8Bu"}, "mean_electronic_permittivity": 26.48}, "measured": ["Measured on Sb2Te3 (R-3m): electronic permittivity 51 (in the basal plane).", "Measured on Sb2Te3 (R-3m): electronic permittivity 32.5 (along c)."], "ground_state": {"method": "r²SCAN+rVV10", "program": "dft", "energy_above_hull_meV_per_atom": 41, "magnetic_order": "none"}, "notes_on_the_results": {"notes": ["In r²SCAN+rVV10 the least direct gap is only 0.41 eV, under our limit of 0.7 eV, below which a response of third order depends strongly on the gap, and may not be converged. So the lines' areas are unsettled, and nothing that rests on them counts as a value.", "Its lines under 50 cm⁻¹ aren't counted among the strongest, in the shares or in the efficiencies. They lie close to the laser's own line, and their areas go nearly as the inverse square of an unsure frequency. As calculated, and in percent of the strongest line above 50 cm⁻¹, those areas are 4 at 30, 10 at 34, 3 at 40 and 18 at 42 cm⁻¹.", "By the unsettled areas, the line of largest area above 50 cm⁻¹, at 120 cm⁻¹ and of symmetry Bg, has an efficiency of 1213310 × 10⁻⁹ per cm and steradian, and 42% of the area of all the lines above 50 cm⁻¹. Together, they have 2917730 × 10⁻⁹ per cm and steradian.", "In the vibration at 120 cm⁻¹, with the largest move of an atom taken as 0.1 Å, the first-order changes of length include −0.14 to +0.14 Å for Sb–Te (2.83 to 3.15 Å long, and changing most at 2.89).", "For the three strongest lines above 50 cm⁻¹ by the unsettled areas, the sites with at least 15% of the kinetic energy are: Te3 (53%) and Sb1 (45%) in the Bg line at 120 cm⁻¹; Te3 (28%), Sb1 (27%), Te2 (27%) and Sb2 (17%) in the Ag line at 151 cm⁻¹; Te3 (87%) in the Ag line at 79 cm⁻¹. An element's sites are numbered in the structure's order.", "With a least direct gap of only 0.41 eV in r²SCAN+rVV10, the Raman strengths are rough, and in our test a gap of 1.2 eV gave ZnO the wrong strongest line. They grow fast as a gap narrows, so any error in the gap shows in them, and a laser of 2.33 eV that is near the real gap, or above it, gives other strengths, by resonance.", "In its harmonic spectrum, by frozen waves, a mode at Γ or on the zone's boundary is too soft, beside the calculation's noise, to be sure of its frequency or that it's real.", "The remaining notes are on the crystal's structure and ground state.", "The crystal lies 41 meV per atom above another structure of this formula, a measured one (COD 9007590) in space group R-3m, whose strongest bonds, judged by their lengths, form layers."]}, "run_times": {"this_property": ["r²SCAN+rVV10 finite-difference Γ-point phonons with their ground state, 2 runs (10 atoms): 2.2 min (120 k-points) and 8.3 min (480 k-points) on 16 vCPUs (AMD EPYC).", "r²SCAN DFPT permittivity and Born charges with their ground state (10 atoms, 120 k-points, 360-point k-mesh for the density and further k-points of its own for the field's response): 5.9 min on 16 vCPUs (AMD EPYC).", "r²SCAN DFPT Raman tensors and χ⁽²⁾ with their ground state (10 atoms, 36 k-points, 525-point k-mesh for the density and further k-points of its own for the field's response): 72 min on 16 vCPUs (Intel Xeon).", "Together these used 24 vCPU-hours."]}}